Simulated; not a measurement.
{"material": "amorphous SiO₂/largely crystalline HfO₂ with an oxide layer of 75% Ge and 25% Ta", "family": "dipole layers between amorphous silica and largely crystalline hafnia", "design": {"dopant": "Ta", "codopant": "Ge", "share": 75}, "added_cations_1e14_per_cm2": {"Ge": 5.44, "Ta": 1.81}, "method": "Learned potentials made this structure. NEP89 quenched the two films, and PET-MAD relaxed them, and then, with every mass set to 25 u, melted the middle of the stack at 5000 K, held it at 3200 K for 4.5 ps, cooled it to 1400 K in 9 ps and then to 100 K, and relaxed it. r²SCAN at 500 eV (PAW, Γ point, dipole correction) then relaxed it for up to 12 steps, towards 0.12 eV/Å. Atoms tagged 0 stayed where the potentials put them, and those tagged 2 moved as one body. The undoped stacks' and crystalline oxides' values were calculated beforehand in the DFT code, with the same PAW files. A threshold shift is the vacuum step of a blank, which is the same stack with a layer of HfO₂, less this stack's.", "check_against_measurements": "This method missed its check: for six elements, differences between mean shifts were 0.32 V off, where 0.25 was allowed and predicting no change gives 0.44. That supports a large change's direction, and not its size. The other quantities are unchecked. No measured shift was compared for Ge.", "limits": "There is no silicon channel, gate metal or fixed charge, and the layer was put at the interface by hand. The potentials have no explicit long-range electrostatics. PET-MAD's energies favour large dipoles more than r²SCAN's do, so it probably exaggerates differences between layers. The slab's free faces can set its gap. The melt's height is fixed by an assumed volume for each oxide, which the added thickness mostly repeats.", "note": "This is one small glass. Its step scatters from glass to glass by 0.6 to 1.2 V, depending on the layer, so only the mean of many is a prediction. A state's shares are as the DFT code divides it among the atoms, and another division would give other shares.", "zero_of_the_shifts": "The blank only adds HfO₂ to HfO₂, which should shift nothing, yet its vacuum step lies 0.26 ± 0.05 V from that of the stack with no layer, for an unknown cause. So the zero of these shifts is unsure by about that much, and those from the blank were mostly more negative than the measured ones. This layer's mean shift is negative from the blank and positive from the stack with no layer, so the calculation doesn't show which way it moves a threshold.", "threshold_shift_of_all_cells_V": {"mean": -0.209, "standard_error": 0.072, "cells": 126, "mean_from_the_stack_with_no_layer": 0.06}, "r2SCAN": {"vacuum_step_hafnia_less_silica_eV": -1.851, "slab_gap_eV": 4.034, "highest_filled_state_shares": {"O": 0.95, "Si": 0.0, "Hf": 0.05, "Ge": 0.0, "Ta": 0.0}, "lowest_empty_state_shares": {"O": 0.45, "Si": 0.0, "Hf": 0.22, "Ge": 0.12, "Ta": 0.21}, "threshold_shift_V": 0.207, "largest_force_left_eV_per_angstrom": 0.298, "dopants": {"Ge": {"effective_coordination_number": 4.4, "oxygen_bond_angstrom": 1.787, "share_of_its_oxygens_on_Si": 0.2, "share_of_its_oxygens_on_Hf": 0.68}, "Ta": {"effective_coordination_number": 4.7, "oxygen_bond_angstrom": 1.923, "share_of_its_oxygens_on_Si": 0.1, "share_of_its_oxygens_on_Hf": 0.8}}, "Si_O_Si_bridges": 45, "oxygens_on_one_Si": 6, "O_O_bonds": 0}, "structure_from_the_learned_potentials": {"cell_angstrom": [10.5, 10.5, 29.0], "elements": "O Si Si O O Si Si O O Si O O Si O O O O O Si O O O O O O O O O Si O O Si O O O Si Si O O O Si O O O Si O O Si O O Si Si Si O Si O O O O Si O O Si Si Si O Si Si O O O O O O Hf O Hf Hf O O O O Hf Hf O Hf O O O O O O Hf Hf O O Hf Hf O O Hf O O Hf Hf O O O O Hf Hf O O Hf O O Hf O O O O O Hf O O Hf O Hf O Hf O O O O Hf O O O Hf O O O O Hf Ge Ta O O O Ge Ge O O Ge O Ge Ta O O O O O O O Ge O O O O", "tags": "0111010000010110100011110101010100000000111101111010001110010101110110011122112221212211122212112211221222211112112111221212121112222212112211211111111111111111111111111", "positions_angstrom": [[0.079, 10.281, 7.575], [6.088, 2.004, 13.448], [7.06, 5.641, 10.671], [0.968, 3.468, 9.71], [1.404, 2.57, 7.371], [6.912, 3.174, 9.053], [5.028, 10.358, 6.939], [2.867, 2.865, 5.261], [10.083, 4.404, 7.594], [9.795, 4.608, 5.983], [2.537, 8.238, 8.343], [8.235, 2.822, 9.989], [1.362, 2.436, 5.749], [9.093, 8.884, 11.464], [4.883, 2.22, 12.367], [9.0, 10.304, 5.415], [7.782, 6.983, 10.165], [5.268, 10.115, 8.518], [1.043, 3.939, 8.171], [8.203, 4.44, 5.632], [8.627, 9.109, 8.913], [5.691, 6.08, 11.434], [9.846, 2.837, 12.209], [0.826, 9.04, 10.124], [4.459, 1.349, 6.635], [0.166, 0.049, 12.515], [0.972, 0.906, 5.359], [4.61, 8.095, 10.067], [0.024, 10.211, 5.937], [2.212, 4.515, 11.643], [4.045, 9.175, 6.406], [4.645, 1.819, 10.799], [6.815, 3.069, 7.415], [0.403, 8.743, 5.416], [2.076, 5.134, 7.776], [9.358, 0.05, 8.627], [3.682, 5.298, 7.998], [0.218, 3.483, 5.222], [10.279, 6.094, 5.533], [7.656, 1.917, 5.296], [4.352, 6.651, 10.719], [0.714, 6.186, 12.81], [8.03, 4.783, 11.652], [4.421, 0.21, 10.84], [0.621, 7.326, 6.156], [3.934, 5.567, 9.575], [5.825, 2.755, 14.847], [5.22, 9.575, 10.023], [6.695, 9.418, 10.671], [2.228, 7.192, 5.945], [10.316, 9.894, 11.094], [4.264, 2.882, 6.107], [7.805, 0.562, 6.161], [8.265, 0.832, 7.706], [8.397, 3.18, 11.591], [5.823, 2.2, 9.756], [6.66, 4.752, 9.373], [6.435, 10.212, 6.156], [4.238, 3.925, 7.364], [1.744, 6.053, 11.559], [4.31, 6.599, 7.244], [1.13, 6.528, 10.113], [3.308, 7.849, 6.954], [2.042, 3.118, 10.882], [1.129, 7.813, 9.068], [9.829, 0.6, 10.064], [7.058, 3.302, 5.844], [8.013, 8.561, 10.306], [3.136, 6.866, 11.768], [5.545, 3.432, 5.227], [0.199, 7.421, 7.74], [7.402, 2.432, 12.618], [9.792, 7.583, 20.103], [5.605, 9.006, 15.756], [4.244, 3.842, 22.252], [0.362, 3.845, 23.726], [7.647, 6.094, 15.078], [0.11, 9.878, 16.008], [5.66, 5.597, 21.769], [3.13, 5.592, 21.964], [2.804, 0.341, 23.774], [7.454, 9.476, 18.974], [6.908, 2.091, 23.352], [0.73, 5.936, 19.542], [8.382, 5.592, 21.964], [6.909, 9.09, 23.352], [6.882, 3.979, 19.621], [2.122, 5.693, 17.948], [4.195, 2.074, 18.308], [8.054, 7.34, 23.776], [5.613, 3.845, 23.724], [5.657, 2.095, 21.767], [3.163, 3.989, 18.299], [1.659, 9.089, 23.354], [3.666, 3.676, 16.095], [1.924, 0.531, 19.644], [1.659, 5.591, 23.355], [4.246, 7.342, 22.253], [9.631, 1.9, 18.062], [0.721, 1.052, 14.807], [1.659, 2.091, 23.352], [0.363, 0.345, 23.726], [1.164, 5.463, 15.633], [9.496, 3.842, 22.252], [9.495, 7.343, 22.252], [0.362, 7.346, 23.728], [0.408, 2.096, 21.769], [0.373, 7.434, 17.931], [9.567, 9.593, 17.854], [8.578, 7.544, 18.402], [5.696, 5.723, 19.548], [3.131, 9.091, 21.964], [4.998, 4.793, 17.785], [8.396, 3.683, 18.376], [8.054, 0.34, 23.775], [1.641, 3.97, 19.739], [2.151, 2.453, 15.701], [4.363, 3.935, 20.095], [2.804, 7.339, 23.777], [3.13, 2.094, 21.963], [7.174, 7.044, 19.786], [8.381, 9.092, 21.964], [5.652, 8.879, 19.662], [2.805, 3.841, 23.778], [1.846, 7.545, 19.992], [9.494, 0.343, 22.251], [4.839, 0.3, 20.085], [5.637, 2.228, 19.716], [6.344, 0.373, 13.724], [4.244, 0.342, 22.251], [5.612, 0.346, 23.725], [0.41, 5.596, 21.77], [8.381, 2.093, 21.962], [5.612, 7.345, 23.728], [0.746, 9.058, 19.518], [0.409, 9.095, 21.768], [9.734, 0.354, 20.108], [5.686, 7.342, 17.959], [6.909, 5.591, 23.354], [5.659, 9.095, 21.769], [4.514, 7.279, 20.195], [9.586, 3.537, 20.118], [8.055, 3.841, 23.777], [0.555, 2.231, 19.625], [0.469, 1.741, 13.069], [3.102, 0.449, 18.043], [8.64, 10.038, 15.368], [7.265, 1.614, 18.695], [1.827, 1.948, 11.975], [8.595, 0.401, 18.707], [0.373, 5.066, 14.127], [8.128, 7.314, 16.483], [9.303, 5.499, 18.45], [1.489, 6.925, 16.573], [5.728, 5.599, 15.104], [4.592, 8.067, 16.848], [7.06, 9.404, 14.661], [1.037, 3.383, 14.127], [1.719, 2.48, 17.638], [3.402, 2.632, 10.173], [3.143, 7.508, 16.158], [3.165, 0.815, 16.169], [0.68, 8.164, 15.452], [7.381, 7.777, 13.864], [5.519, 4.137, 16.051], [1.537, 9.861, 17.545], [7.305, 4.187, 16.667], [9.167, 5.075, 14.371], [4.241, 9.395, 18.071]]}, "structure_after_r2SCAN": {"cell_angstrom": [10.5, 10.5, 29.0], "elements": "O Si Si O O Si Si O O Si O O Si O O O O O Si O O O O O O O O O Si O O Si O O O Si Si O O O Si O O O Si O O Si O O Si Si Si O Si O O O O Si O O Si Si Si O Si Si O O O O O O Hf O Hf Hf O O O O Hf Hf O Hf O O O O O O Hf Hf O O Hf Hf O O Hf O O Hf Hf O O O O Hf Hf O O Hf O O Hf O O O O O Hf O O Hf O Hf O Hf O O O O Hf O O O Hf O O O O Hf Ge Ta O O O Ge Ge O O Ge O Ge Ta O O O O O O O Ge O O O O", "tags": "0111010000010110100011110101010100000000111101111010001110010101110110011122112221212211122212112211221222211112112111221212121112222212112211211111111111111111111111111", "positions_angstrom": [[0.079, 10.281, 7.575], [5.866, 2.33, 13.369], [7.079, 5.694, 10.553], [0.867, 3.529, 9.721], [1.404, 2.57, 7.371], [6.811, 3.187, 9.024], [5.028, 10.358, 6.939], [2.867, 2.865, 5.261], [10.083, 4.404, 7.594], [9.795, 4.608, 5.983], [2.537, 8.238, 8.343], [8.089, 2.76, 9.958], [1.362, 2.436, 5.749], [9.07, 8.848, 11.421], [4.672, 2.392, 12.261], [9.0, 10.304, 5.415], [7.661, 7.074, 10.012], [5.268, 10.115, 8.518], [1.043, 3.939, 8.171], [8.203, 4.44, 5.632], [8.622, 9.125, 8.887], [5.736, 6.053, 11.406], [9.608, 2.646, 12.098], [0.839, 9.001, 10.105], [4.459, 1.349, 6.635], [0.24, -0.037, 12.453], [0.972, 0.906, 5.359], [4.664, 8.115, 10.085], [0.024, 10.211, 5.937], [2.179, 4.59, 11.636], [4.045, 9.175, 6.406], [4.507, 1.866, 10.731], [6.815, 3.069, 7.415], [0.403, 8.743, 5.416], [2.076, 5.134, 7.776], [9.358, 0.05, 8.627], [3.682, 5.298, 7.998], [0.218, 3.483, 5.222], [10.279, 6.094, 5.533], [7.656, 1.917, 5.296], [4.395, 6.661, 10.714], [0.664, 6.465, 12.636], [8.229, 4.918, 11.387], [4.367, 0.246, 10.824], [0.621, 7.326, 6.156], [3.945, 5.58, 9.573], [5.505, 3.128, 14.734], [5.21, 9.62, 10.032], [6.701, 9.54, 10.657], [2.228, 7.192, 5.945], [10.312, 9.819, 11.05], [4.264, 2.882, 6.107], [7.805, 0.562, 6.161], [8.265, 0.832, 7.706], [8.27, 3.28, 11.497], [5.666, 2.258, 9.682], [6.616, 4.775, 9.305], [6.435, 10.212, 6.156], [4.238, 3.925, 7.364], [1.766, 6.141, 11.505], [4.31, 6.599, 7.244], [1.186, 6.509, 10.031], [3.308, 7.849, 6.954], [1.963, 3.206, 10.869], [1.136, 7.8, 9.036], [9.846, 0.57, 10.068], [7.058, 3.302, 5.844], [7.964, 8.614, 10.268], [3.177, 6.899, 11.751], [5.545, 3.432, 5.227], [0.199, 7.421, 7.74], [7.118, 2.965, 12.58], [9.41, 8.28, 19.641], [5.249, 9.484, 15.285], [3.872, 4.572, 21.776], [-0.01, 4.575, 23.25], [7.31, 6.558, 14.744], [-0.102, 10.251, 15.688], [5.287, 6.327, 21.293], [2.758, 6.322, 21.488], [2.432, 1.071, 23.298], [7.066, 10.202, 18.357], [6.535, 2.821, 22.876], [0.373, 6.624, 19.123], [8.009, 6.323, 21.488], [6.536, 9.821, 22.876], [6.554, 4.69, 19.185], [1.877, 6.446, 17.641], [3.792, 2.767, 17.941], [7.681, 8.071, 23.3], [5.241, 4.575, 23.248], [5.285, 2.825, 21.29], [2.789, 4.658, 17.855], [1.287, 9.82, 22.877], [3.298, 4.313, 15.662], [1.546, 1.224, 19.249], [1.286, 6.321, 22.878], [3.873, 8.072, 21.777], [9.268, 2.578, 17.586], [0.561, 1.393, 14.602], [1.286, 2.821, 22.876], [-0.01, 1.075, 23.249], [0.749, 5.9, 15.495], [9.124, 4.572, 21.776], [9.122, 8.074, 21.776], [-0.01, 8.077, 23.252], [0.036, 2.826, 21.292], [0.02, 8.083, 17.472], [9.291, 10.225, 17.508], [8.224, 8.239, 17.952], [5.349, 6.406, 19.082], [2.759, 9.821, 21.488], [4.703, 5.324, 17.335], [8.052, 4.358, 17.929], [7.682, 1.071, 23.298], [1.31, 4.647, 19.325], [1.855, 3.004, 15.342], [4.021, 4.685, 19.639], [2.431, 8.069, 23.3], [2.758, 2.824, 21.487], [6.803, 7.831, 19.373], [8.008, 9.823, 21.488], [5.353, 9.518, 19.203], [2.432, 4.571, 23.301], [1.456, 8.215, 19.62], [9.122, 1.073, 21.775], [4.426, 0.979, 19.549], [5.286, 2.97, 19.244], [6.263, 0.764, 13.624], [3.871, 1.073, 21.775], [5.24, 1.076, 23.249], [0.037, 6.327, 21.293], [8.008, 2.823, 21.486], [5.24, 8.075, 23.251], [0.403, 9.754, 19.111], [0.037, 9.825, 21.292], [9.334, 1.088, 19.657], [5.358, 7.858, 17.497], [6.537, 6.321, 22.877], [5.287, 9.825, 21.293], [4.156, 7.974, 19.722], [9.279, 4.307, 19.617], [7.682, 4.571, 23.3], [0.223, 2.921, 19.143], [0.302, 1.676, 12.865], [2.873, 1.021, 17.741], [8.55, 10.517, 14.949], [6.913, 2.334, 18.252], [1.744, 2.092, 12.02], [8.252, 1.1, 18.215], [0.071, 5.476, 13.942], [7.628, 8.137, 15.962], [8.85, 6.239, 17.947], [1.193, 7.461, 16.182], [5.4, 6.052, 14.569], [4.261, 8.611, 16.391], [6.938, 9.684, 14.466], [0.653, 3.825, 13.943], [1.325, 3.194, 17.226], [3.233, 2.614, 10.082], [2.836, 8.009, 15.699], [2.949, 1.407, 15.911], [0.419, 8.574, 14.972], [7.089, 8.175, 13.44], [5.148, 4.683, 15.628], [1.328, 10.39, 17.228], [7.012, 4.908, 16.223], [8.859, 5.618, 14.042], [3.968, 9.934, 17.632]]}, "run_times": ["melt and quench of 2 cells with the learned potential PET-MAD, 64 runs (169 atoms): 2,138 to 6,758 s each on 4 vCPUs (AMD EPYC, Intel Xeon).", "r²SCAN relaxation, 127 runs (169 atoms): 109 to 902 s each on 16 vCPUs (AMD EPYC, Intel Xeon).", "HSE06 single point, 4 runs (169 atoms): 449 to 876 s each on 16 vCPUs (AMD EPYC, Intel Xeon)."]}